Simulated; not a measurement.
{"title": "The resistivity that Al3Y's own point defects add", "method": "Plane-wave PAW DFT, at 570 eV with a Fermi–Dirac smearing of 0.1 eV. In a small cell of 72 sites, r²SCAN relaxed each defect from one or more shaken starts with no symmetry, and the lowest end was searched for lower electronic and magnetic states in each functional but LAK, which is run without spin, and only where r²SCAN finds no moment. A moment that gains under 0.01 eV is dropped. That form, and up to two within 0.2 eV of it, were then relaxed with their symmetry held in a large cell of 288 sites at the crystal's own lattice, which chose between them. The resistivity is that of a lone defect in the infinite metal, to all orders in the large cell's self-consistent potential (on 3×3×3 k-points), and is averaged over its equivalent sites and orientations. One at.% is one defect for each 100 of the crystal's atoms. PBEsol, RPBE and LAK take the same structure, scaled to their own volume of the crystal. It's the cold, dilute limit, with no phonons, clusters or Kondo effect, and with no spin–orbit coupling unless that is named.", "our tests": "In our r²SCAN tests on about ten symmetric defects in six good metals, a denser mesh or a smearing of 0.04 eV changed the resistivity by at most 2%, and a cell of half the size by at most 4% (or 5% for one very weak scatterer). On 28 impurities' places, about twice as many fresh starts of the same kinds found nothing lower by more than about 0.01 eV, but other kinds of start often did. The functionals' spread is no bound on the error.", "lab check": "This method passed its lab check on elemental metals. The main method differed from the measured residual resistivities of 67 solutes and vacancies, in 12 elemental metals, by 30% on average, where our limit for passing is 35%. The 6 vacancies were off by a factor of 1.6 on average (5 too high), and the 12 solutes in cobalt by a factor of 1.6 on average (11 too low). The worst was a magnetic solute, too low by a factor of 4.9 in r²SCAN, but within a quarter in three other functionals. The main method differed from 6 less certain values, among them Ru's only two, by a factor of 2.3 on average. We found no measurement for Rh, Ir or a compound.", "host": {"formula": "Al3Y", "structure": "D019", "space group": "P6_3/mmc (194)", "a, b and c in r²SCAN, Å": [6.298, 6.298, 4.569]}, "defects": [{"defect": "Y begun between the sites, with a host atom displaced", "the added resistivity in the dilute limit, in µΩ·cm per at.%, as a mean over directions": {"r²SCAN": 45.6, "PBEsol": 45.8, "RPBE": 46.6, "LAK": 43.9}, "the methods' range, as % of their mean": 6, "that resistivity along each axis, in r²SCAN": {"a": 54.3, "c": 28.0}, "that resistivity from the small cell, in r²SCAN": {"relaxed": 47.6}, "the relaxed defect, in r²SCAN": {"nearest atoms' distances from it, Å (and those of their sites in the perfect crystal)": ["3 Al at 2.63 (1.58)", "6 Al at 2.91 (2.78)"], "largest move of a host atom, Å": 1.05, "swelling of the crystal at a fixed number of sites, Å³, from the stress": 39.3, "Bader charge, e": 0.84, "host atoms' median Bader charges, e": {"Y": 1.43, "Al": -0.47}}, "search": {"starts": 7, "of which ended in this form": 2, "next lowest ends, in r²SCAN": [{"eV higher, in the small cell": 0.6, "nearest atoms": {"Al": 8, "Y": 4}, "shortest distance, Å": 2.85}, {"eV higher, in the small cell": 1.49, "nearest atoms": {"Y": 1, "Al": 3}, "shortest distance, Å": 2.45}]}, "doubts": ["Some of these results are doubtful; see the notes after them."], "notes_on_the_results": {"doubts": ["A host atom has moved 1.05 Å from its site, so the name says only how the defect began, and the method is less reliable for it."]}}, {"defect": "Al between the sites", "the added resistivity in the dilute limit, in µΩ·cm per at.%, as a mean over directions": {"r²SCAN": 20.6, "PBEsol": 20.5, "RPBE": 21.0, "LAK": 20.7}, "the methods' range, as % of their mean": 2, "that resistivity along each axis, in r²SCAN": {"a": 24.3, "c": 13.2}, "that resistivity from the small cell, in r²SCAN": {"relaxed": 21.0}, "the relaxed defect, in r²SCAN": {"nearest atoms' distances from it, Å (and those of their sites in the perfect crystal)": ["3 Al at 2.41 (2.05)", "2 Y at 2.67 (2.28)"], "largest move of a host atom, Å": 0.38, "swelling of the crystal at a fixed number of sites, Å³, from the stress": 26.5}, "search": {"starts": 4, "of which ended in this form": 3, "next lowest ends, in r²SCAN": [{"eV higher, in the large cell": 0.0, "nearest atoms": {"Al": 7}, "shortest distance, Å": 2.41}]}, "doubts": ["Some of these results are doubtful; see the notes after them."], "notes_on_the_results": {"doubts": ["Another form lies within 0.04 eV, and may be the real one."]}}, {"defect": "a vacancy on the Y site", "the added resistivity in the dilute limit, in µΩ·cm per at.%, as a mean over directions": {"r²SCAN": 31.5, "PBEsol": 32.6, "RPBE": 30.3, "LAK": 30.7}, "the methods' range, as % of their mean": 7, "that resistivity along each axis, in r²SCAN": {"a": 40.0, "c": 14.4}, "that resistivity from the small cell, in r²SCAN": {"relaxed": 28.1, "with the host's atoms left on their sites": 36.0}, "the relaxed defect, in r²SCAN": {"nearest atoms' distances from the empty site, Å (and those of their sites in the perfect crystal)": ["6 Al at 2.88 (3.07)", "6 Al at 3.01 (3.16)"], "largest move of a host atom, Å": 0.23, "swelling of the crystal at a fixed number of sites, Å³, from the stress": -13.2}, "search": {"starts": 1}}, {"defect": "a vacancy on the Al site", "the added resistivity in the dilute limit, in µΩ·cm per at.%, as a mean over directions": {"r²SCAN": 38.2, "PBEsol": 38.1, "RPBE": 38.7, "LAK": 37.4}, "the methods' range, as % of their mean": 3, "that resistivity along each axis, in r²SCAN": {"a": 49.9, "c": 14.7}, "that resistivity from the small cell, in r²SCAN": {"relaxed": 38.3, "with the host's atoms left on their sites": 40.8}, "the relaxed defect, in r²SCAN": {"nearest atoms' distances from the empty site, Å (and those of their sites in the perfect crystal)": ["2 Al at 2.68 (2.74)", "4 Al at 2.75 (2.78)", "2 Y at 3.04 (3.07)", "2 Y at 3.20 (3.16)"], "largest move of a host atom, Å": 0.07, "swelling of the crystal at a fixed number of sites, Å³, from the stress": -4.3}, "search": {"starts": 1}}, {"defect": "Y on the Al site", "the added resistivity in the dilute limit, in µΩ·cm per at.%, as a mean over directions": {"r²SCAN": 44.7, "PBEsol": 46.9, "RPBE": 44.9, "LAK": 43.1}, "the methods' range, as % of their mean": 8, "that resistivity along each axis, in r²SCAN": {"a": 57.6, "c": 18.8}, "that resistivity from the small cell, in r²SCAN": {"relaxed": 45.2, "with the host's atoms left on their sites": 46.6}, "the relaxed defect, in r²SCAN": {"nearest atoms' distances from it, Å (and those of their sites in the perfect crystal)": ["4 Al at 2.97 (2.92)", "2 Y at 3.05 (2.81)", "2 Al at 3.06 (3.11)", "2 Al at 3.19 (3.20)", "2 Y at 3.29 (3.15)"], "largest move of a host atom, Å": 0.24, "distance from the site's middle, Å": 0.42, "swelling of the crystal at a fixed number of sites, Å³, from the stress": 14.1, "Bader charge, e": 1.13, "host atoms' median Bader charges, e": {"Y": 1.43, "Al": -0.48}}, "search": {"starts": 1}}, {"defect": "Al on the Y site", "the added resistivity in the dilute limit, in µΩ·cm per at.%, as a mean over directions": {"r²SCAN": 27.9, "PBEsol": 28.7, "RPBE": 28.5, "LAK": 27.3}, "the methods' range, as % of their mean": 5, "that resistivity along each axis, in r²SCAN": {"a": 34.8, "c": 14.2}, "that resistivity from the small cell, in r²SCAN": {"relaxed": 26.1, "with the host's atoms left on their sites": 29.2}, "the relaxed defect, in r²SCAN": {"nearest atoms' distances from it, Å (and those of their sites in the perfect crystal)": ["6 Al at 2.91 (3.07)", "6 Al at 3.03 (3.16)"], "largest move of a host atom, Å": 0.22, "swelling of the crystal at a fixed number of sites, Å³, from the stress": -12.6, "Bader charge, e": 0.18, "host atoms' median Bader charges, e": {"Y": 1.43, "Al": -0.48}}, "search": {"starts": 1}}], "off its composition": {"about": "The host's chemical potentials are those of dilute vacancies and antisites (and of any self-interstitials that were calculated) at a low temperature. An excess is held by the commonest of them, as long as that has under 2% of its sites at 400 °C. Near that limit, or near a switch, several defects share it. In our tests the given value was then up to 45% off at that limit, and up to severalfold or more at a switch. No second phase is allowed for, so a real compound may not get that far off its composition.", "energies of formation at the exact composition, eV": {"Y begun between the sites, with a host atom displaced": {"r²SCAN": 5.47, "PBEsol": 4.68, "RPBE": 4.75}, "Al between the sites": {"r²SCAN": 3.37, "PBEsol": 3.24, "RPBE": 3.06}, "a vacancy on the Y site": {"r²SCAN": 1.81, "PBEsol": 1.88, "RPBE": 1.64}, "a vacancy on the Al site": {"r²SCAN": 1.67, "PBEsol": 1.56, "RPBE": 1.46}, "Y on the Al site": {"r²SCAN": 3.05, "PBEsol": 2.5, "RPBE": 2.64}, "Al on the Y site": {"r²SCAN": 1.67, "PBEsol": 1.56, "RPBE": 1.46}}, "an excess of Al": {"is held by": {"r²SCAN": "Al on the Y site", "PBEsol": "Al on the Y site", "RPBE": "Al on the Y site"}, "added resistivity in the dilute limit, µΩ·cm for each at.% more Al": {"r²SCAN": 27.9, "PBEsol": 28.7, "RPBE": 28.5}}, "the switch for Y": "As the excess grows another defect takes it over, unless a second phase forms first. In equilibrium at 400 °C, with no vibrations, the fraction of their sites that each has at that switch is about 9e-10 in r²SCAN, 4e-10 in PBEsol and 1e-08 in RPBE.", "an excess of Y, below the switch": {"is held by": {"r²SCAN": "a vacancy on the Al site", "PBEsol": "a vacancy on the Al site", "RPBE": "a vacancy on the Al site"}, "added resistivity in the dilute limit, µΩ·cm for each at.% more Y": {"r²SCAN": 153.0, "PBEsol": 152.0, "RPBE": 155.0}}, "an excess of Y, above the switch": {"is held by": {"r²SCAN": "Y on the Al site", "PBEsol": "Y on the Al site", "RPBE": "Y on the Al site"}, "added resistivity in the dilute limit, µΩ·cm for each at.% more Y": {"r²SCAN": 44.7, "PBEsol": 46.9, "RPBE": 44.9}}}, "series": ["The resistivity of compounds for wiring that are off their composition", "The resistivity of self-interstitials in conductors for wiring", "The resistivity of vacancies in conductors for wiring", "The resistivity of antisites in conductors for wiring"], "structures, in r²SCAN": {"crystal": {"primitive vectors, Å": [[0.0, 0.0, 4.5685], [6.2984, 0.0, 0.0], [-3.1492, 5.4545, 0.0]], "atoms, Å": ["Y 0 3.6364 1.1421", "Y 3.1492 1.8182 3.4264", "Al 0 1.5817 3.4264", "Al 1.7794 4.6637 3.4264", "Al -1.7794 4.6637 3.4264", "Al 3.1492 3.8728 1.1421", "Al 1.3698 0.7909 1.1421", "Al 4.9286 0.7909 1.1421"], "supercell, in primitive vectors": [[4, 0, 0], [0, 3, 0], [0, 0, 3]]}, "Y begun between the sites, with a host atom displaced": {"place in the crystal, Å": [0.0, 0.0, -1.142], "nearest atoms, from there": ["Y 0 0 0", "Al 0 2.629 0", "Al 2.276 -1.314 0", "Al -2.276 -1.314 0", "Al 1.42 0.82 2.407", "Al -1.42 0.82 2.407", "Al 0 -1.64 2.407", "Al 1.42 0.82 -2.407", "Al -1.42 0.82 -2.407", "Al 0 -1.64 -2.407", "Y 3.124 1.804 0", "Y -3.124 1.804 0", "Y 0 -3.607 0", "Y 0 3.701 2.552", "Y 3.205 -1.85 2.552", "Y -3.205 -1.85 2.552", "Y 0 3.701 -2.552", "Y 3.205 -1.85 -2.552", "Y -3.205 -1.85 -2.552", "Al 0 1.565 4.654", "Al 1.355 -0.782 4.654", "Al -1.355 -0.782 4.654", "Al 0 1.565 -4.654", "Al 1.355 -0.782 -4.654", "Al -1.355 -0.782 -4.654"]}, "Al between the sites": {"place in the crystal, Å": [-3.149, 1.818, 1.142], "nearest atoms, from there": ["Al 0 0 0", "Al 0 2.41 0", "Al -2.087 -1.205 0", "Al 2.087 -1.205 0", "Y 0 0 2.666", "Y 0 0 -2.666", "Y 3.101 1.791 0", "Y -3.101 1.791 0", "Y 0 -3.581 0", "Al 3.196 -0.249 2.338", "Al 1.382 2.892 2.338", "Al -3.196 -0.249 2.338", "Al -1.382 2.892 2.338", "Al 1.814 -2.643 2.338", "Al -1.814 -2.643 2.338", "Al 3.196 -0.249 -2.338", "Al 1.382 2.892 -2.338", "Al -3.196 -0.249 -2.338", "Al -1.382 2.892 -2.338", "Al 1.814 -2.643 -2.338", "Al -1.814 -2.643 -2.338", "Al 4.661 -1.022 0", "Al 1.445 4.547 0", "Al -4.661 -1.022 0", "Al -3.215 -3.525 0", "Al -1.445 4.547 0", "Al 3.215 -3.525 0"]}, "a vacancy on the Y site": {"place in the crystal, Å": [0.0, 3.636, 1.142], "nearest atoms, from there": ["Al 0 -1.831 2.224", "Al 1.585 0.915 2.224", "Al -1.585 0.915 2.224", "Al 0 -1.831 -2.224", "Al 1.585 0.915 -2.224", "Al -1.585 0.915 -2.224", "Al 3.008 0.153 0", "Al 1.372 -2.682 0", "Al -1.636 2.529 0", "Al 1.636 2.529 0", "Al -3.008 0.153 0", "Al -1.372 -2.682 0", "Y 3.186 -1.839 2.323", "Y 0 3.678 2.323", "Y -3.186 -1.839 2.323", "Y 3.186 -1.839 -2.323", "Y 0 3.678 -2.323", "Y -3.186 -1.839 -2.323", "Y 0 0 4.666", "Y 0 0 -4.666"]}, "a vacancy on the Al site": {"place in the crystal, Å": [0.0, 1.582, 3.426], "nearest atoms, from there": ["Al 1.381 -2.3 0", "Al -1.381 -2.3 0", "Al 1.359 -0.782 -2.265", "Al -1.359 -0.782 -2.265", "Al 1.359 -0.782 2.265", "Al -1.359 -0.782 2.265", "Y 0 2.046 -2.252", "Y 0 2.046 2.252", "Y 3.195 0.232 0", "Y -3.195 0.232 0", "Al 1.794 3.082 0", "Al -1.794 3.082 0", "Al 0 -3.152 -2.282", "Al 0 -3.152 2.282", "Al 3.146 2.283 -2.278", "Al -3.146 2.283 -2.278", "Al 3.146 2.283 2.278", "Al -3.146 2.283 2.278", "Al 0 0.002 4.557", "Al 0 0.002 -4.557", "Y 3.153 -3.391 -2.282", "Y -3.153 -3.391 -2.282", "Y 3.153 -3.391 2.282", "Y -3.153 -3.391 2.282", "Y 0 -5.169 0"]}, "Y on the Al site": {"place in the crystal, Å": [0.0, 1.582, 3.426], "nearest atoms, from there": ["Y 0 0.417 0", "Al 1.389 -2.312 0", "Al -1.389 -2.312 0", "Al 1.41 -0.767 -2.328", "Al -1.41 -0.767 -2.328", "Al 1.41 -0.767 2.328", "Al -1.41 -0.767 2.328", "Y 3.285 0.231 0", "Y -3.285 0.231 0", "Y 0 2.165 -2.503", "Y 0 2.165 2.503", "Al 1.756 3.079 0", "Al -1.756 3.079 0", "Al 0 -3.135 -2.259", "Al 0 -3.135 2.259", "Al 3.152 2.297 -2.3", "Al -3.152 2.297 -2.3", "Al 3.152 2.297 2.3", "Al -3.152 2.297 2.3", "Al 0 -0.009 4.625", "Al 0 -0.009 -4.625", "Y 3.159 -3.412 -2.287", "Y -3.159 -3.412 -2.287", "Y 3.159 -3.412 2.287", "Y -3.159 -3.412 2.287", "Y 0 -5.19 0"]}, "Al on the Y site": {"place in the crystal, Å": [0.0, 3.636, 1.142], "nearest atoms, from there": ["Al 0 0 0", "Al 0 -1.836 2.254", "Al 1.59 0.918 2.254", "Al -1.59 0.918 2.254", "Al 0 -1.836 -2.254", "Al 1.59 0.918 -2.254", "Al -1.59 0.918 -2.254", "Al 3.026 0.141 0", "Al 1.39 -2.691 0", "Al -1.635 2.55 0", "Al 1.635 2.55 0", "Al -3.026 0.141 0", "Al -1.39 -2.691 0", "Y 3.184 -1.838 2.328", "Y 0 3.676 2.328", "Y -3.184 -1.838 2.328", "Y 3.184 -1.838 -2.328", "Y 0 3.676 -2.328", "Y -3.184 -1.838 -2.328", "Y 0 0 4.695", "Y 0 0 -4.695"]}}, "run_times": ["r²SCAN relaxation of the perfect crystal (8 atoms): 15 s on 8 vCPUs (AMD EPYC).", "r²SCAN relaxations from several starts, without symmetry, in the DFT code, 6 runs (71 to 73 atoms): 308 to 1,503 s each on 16 vCPUs (AMD EPYC).", "r²SCAN search for lower electronic states in the DFT code, 6 runs (71 to 73 atoms): 191 to 359 s each on 16 vCPUs (AMD EPYC).", "PBEsol stresses of the perfect crystal, for its volume, in the DFT code (8 atoms): 25 s on 8 vCPUs (AMD EPYC).", "PBEsol search for lower electronic states in the DFT code, 6 runs (71 to 73 atoms): 95 to 158 s each on 16 vCPUs (AMD EPYC).", "RPBE stresses of the perfect crystal, for its volume, in the DFT code (8 atoms): 26 s on 8 vCPUs (AMD EPYC).", "RPBE search for lower electronic states in the DFT code, 6 runs (71 to 73 atoms): 104 to 193 s each on 16 vCPUs (AMD EPYC).", "r²SCAN relaxation, 7 runs (287 to 289 atoms): 145 to 296 s each on 16 vCPUs (AMD EPYC).", "r²SCAN residual resistivity in the DFT code, in which at least one calculation stopped for want of memory, 6 runs: 525 to 701 s each on 16 vCPUs (AMD EPYC).", "r²SCAN residual resistivity in the DFT code, 6 runs (287 to 289 atoms): 29 to 38 s each on one H200.", "PBEsol residual resistivity in the DFT code, in which at least one calculation stopped for want of memory, 6 runs: 404 to 574 s each on 16 vCPUs (AMD EPYC).", "PBEsol residual resistivity in the DFT code, 6 runs (287 to 289 atoms): 25 to 32 s each on one H200.", "RPBE residual resistivity in the DFT code, in which at least one calculation stopped for want of memory, 6 runs: 427 to 640 s each on 16 vCPUs (AMD EPYC).", "RPBE residual resistivity in the DFT code, 5 runs (287 to 289 atoms): 27 to 34 s each on one H200.", "LAK stresses of the perfect crystal, for its volume, in the DFT code (8 atoms): 49 s on 8 vCPUs (Intel Xeon).", "LAK residual resistivity in the DFT code, in which at least one calculation stopped for want of memory, 6 runs: 101 to 146 s each on 16 vCPUs (AMD EPYC).", "LAK residual resistivity in the DFT code, 6 runs (287 to 289 atoms): 33 to 52 s each on one H200.", "r²SCAN residual resistivity in the DFT code, 10 runs (71 to 73 atoms): 56 to 183 s each on 16 vCPUs (AMD EPYC).", "r²SCAN single point on the perfect supercell in the DFT code, 2 runs (72 to 288 atoms): 18 to 87 s each on 16 vCPUs (AMD EPYC).", "PBEsol single point on the perfect supercell in the DFT code (288 atoms): 58 s on 16 vCPUs (AMD EPYC).", "RPBE single point on the perfect supercell in the DFT code (288 atoms): 57 s on 16 vCPUs (AMD EPYC).", "r²SCAN stresses of the perfect crystal, for its volume, in the DFT code (8 atoms): 35 s on 8 vCPUs (AMD EPYC).", "RPBE residual resistivity in the DFT code (287 atoms): 35 s on one H100."]}